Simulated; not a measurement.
{"title": "On bare bixbyite Y₂O₃(111), TaCl₅ converts the oxide: one Y atom leaves with Cl ligands, and the rest of the reagent stays", "sort": "conversion", "process": "A model of a step in thermal atomic layer etching. Materials and reagents are varied systematically, so this pair needn't be a known or workable etch.", "surface": "bare bixbyite Y₂O₃(111). The reacting atom is one of the top Y atoms, chosen for its low coordination. It starts with 5 O as neighbours.", "notation": "Each energy is that of its equation's right side less the left, so it's negative where energy is released. What isn't in square brackets is a gas.", "series": [{"series": "On oxides, TaCl₅ converts the oxide: a metal atom leaves with Cl ligands, and the rest of the reagent stays", "what_changes": "the surface", "here": "bare bixbyite Y₂O₃(111)"}, {"series": "On the (111) face of a bixbyite oxide, TaCl₅ converts the oxide: a metal atom leaves with Cl ligands, and the rest of the reagent stays", "what_changes": "the compound", "here": "Y₂O₃"}, {"series": "On bare bixbyite Y₂O₃(111), a reagent converts the oxide: one Y atom leaves with Cl ligands, and the rest of the reagent stays", "what_changes": "the reagent", "here": "TaCl₅"}], "method": {"slab": "The slab was cut from the bulk crystal, with 3 trilayers, of which the lowest is held. Its back is bare and relaxed. For this record DFT relaxed all but the 40 held atoms of the slab's 120 (Y₄₈O₇₂), in a periodic cell of 14.97 by 14.97 Å at 120° (1.94 nm²) that is 27.5 Å high.", "dft": "Plane-wave PAW DFT in our DFT code, with a cutoff of 570 eV (around which the plane waves fade out), the Γ point alone, Gaussian smearing of 0.02 eV and a dipole correction. Each gas is one molecule in a box, at the same cutoff. Structures were converged on r²SCAN+rVV10's own forces, to 0.03 eV/Å unless a doubt says otherwise, by our optimiser, in which a learned potential only chooses the next point. Each energy is then a single point with a search for lower electronic states, magnetic ones included. The values in HSE06-D3(BJ), rev-vdW-DF2, RPBE and ωB97M-V are such single points on r²SCAN+rVV10's structures, and not those methods' own minima or saddles. RPBE has no dispersion term, so can put a state that dispersion binds, as it does a large adsorbed molecule, far too high.", "search": "Each changed surface was searched with the potential PET-MAD-S 1.6, learned from r²SCAN without spin, with D3(BJ) added, in 432 relaxations from random starts, short hot dynamics, ligands placed anew and hops of anions. Only forms in which every ligand is whole and bonded to some metal atom or the new centre, and no other metal atom has moved by over 1.6 Å, were counted. Those counts include a deeper search, from new starts and with more moves of anions, for the surface with 1 Ta in place of its Y atom, and 2 Cl adsorbed. Molecules' shapes and spins were searched with the learned potential OrbMol-v2. DFT relaxed the lowest one or few of each, and its own lowest is given. A lower form may exist."}, "known_errors": ["This sort of step hasn't been checked against measurements on surfaces.", "A search with twice the effort and another seed led DFT to a form of one of the changed surfaces over 0.1 eV lower in 11 of 46 repeated cases (by up to 1.33 eV). Those repeats were made without any deeper search. On halides, slabs with 1.5 to 2.1 times the atoms changed 12 cases' energies by 0.076 eV on average (2.1% of their mean size), and by at most 0.22. VASP, on the same structures and where it found the same total moments, changed 26 cases' energies by 0.035 eV on average (1.3% of their mean size), and by at most 0.18. A finer k-mesh changed 24 cases' energies by 0.007 eV on average (0.2% of their mean size), and by at most 0.08.", "With two or more ligands on the atom, one search alone can miss a far lower form. ", "Molecules and crystals passed our check of the changes between like cases, against measured or tabulated enthalpies, which include the vibrations that these energies lack. r²SCAN+rVV10's mean errors, with their shares of the enthalpies' mean size, were 0.17 eV (5%) for 19 sublimations of halides, 0.10 eV (9%) for 13 gaseous dimers and adducts, 0.31 eV (33%) for 9 gas reactions that each exchange two to four F for Cl (half of it from InF₃ alone) and 0.33 eV (35%) for 4 reactions that form gaseous acetylacetonates. In the first two groups its values mostly lie above the enthalpies. On r²SCAN+rVV10's structures the four shares were 4, 8, 50 and 52% in HSE06-D3(BJ); 11, 10, 39 and 46% in rev-vdW-DF2; 43, 42, 41 and 53% in RPBE; 4, 5, 35 and 24% in ωB97M-V.", "Energies are electronic ones, extrapolated to no smearing, with no zero-point, thermal or entropy terms and no spin–orbit coupling. They hold for this slab and coverage, and the slab's size wasn't varied for this case.", "These are differences between minima. No barrier was calculated, nor any decomposition of the ligands, and each gas is the one written molecule, though some would condense or form larger ones.", "A conversion counts from the free reagent and the bare surface, so it includes the binding of all that stays. The merely adsorbed reagent may lie far lower, so a negative value doesn't show that the oxide is etched."], "values": [{"quantity": "energy of the conversion", "definition": "[the starting surface] + TaCl₅ → [the surface with 1 Ta in place of its Y atom, and 2 Cl adsorbed] + YCl₃", "eV": {"r²SCAN+rVV10": -4.94, "HSE06-D3(BJ)": -5.04, "rev-vdW-DF2": -4.41, "RPBE": -4.27, "ωB97M-V": -5.33}, "agreement": "The 4 methods with dispersion agree on the sign, and span 0.92 eV, or 19% of r²SCAN+rVV10's value. RPBE, without dispersion, has the same sign as r²SCAN+rVV10."}], "states": {"about": "All of these are r²SCAN+rVV10's, unless a key names another method. An atom's number is its place in the cell, and a bonded neighbour is any atom within about 1.3 times the sum of the covalent radii. A slab's gap and edges are those of the whole thin slab at its k-points, surface states and underside included, so they aren't the material's own. Where a molecule has no bound empty level, its LUMO is a state of its box. The dipole is the whole cell's, and is positive where its positive end is on top. Numbers differ from state to state. Positions are those of the reacting atom, its ligands and their bonded neighbours, or of the atoms around a vacancy, with the vacuum along +z.", "each": [{"state": "the starting surface", "formula": "Y₄₈O₇₂", "bonded_neighbours_Å": {"Y106": "O115 2.18, O80 2.20, O111 2.24, O109 2.24, O88 2.40"}, "bonds_that_tie_it_to_the_surface_Å": {"Y106": [2.18, 2.2, 2.24, 2.24, 2.4]}, "bader_charges_e": {"Y106": 2.19}, "gap_eV": {"r²SCAN+rVV10": 3.51, "HSE06-D3(BJ)": 4.38}, "band_edges_from_the_vacuum_eV": {"r²SCAN+rVV10": {"highest_filled": -5.7, "lowest_empty": -2.19}, "HSE06-D3(BJ)": {"highest_filled": -6.37, "lowest_empty": -1.99}}, "dipole_e_Å": 0.0}, {"state": "TaCl₅", "formula": "TaCl₅", "bonded_neighbours_Å": {"Ta1": "Cl5 2.27, Cl4 2.27, Cl6 2.27, Cl2 2.32, Cl3 2.32"}, "bader_charges_e": {"Ta1": 2.56, "Cl6": -0.5}}, {"state": "the surface with 1 Ta in place of its Y atom, and 2 Cl adsorbed", "formula": "TaY₄₇O₇₂Cl₂", "other_starts_relaxed_by_dft_lie_higher_by_eV": [0.01, 0.2, 0.22], "bonded_neighbours_Å": {"Ta120": "O114 1.89, O108 1.91, O80 1.92, O110 1.94, O88 2.14"}, "bonds_that_tie_it_to_the_surface_Å": {"Ta120": [1.89, 1.91, 1.92, 1.94, 2.14]}, "ligands'_bonds_to_metal_atoms_Å": ["Cl: Cl121–Y94 2.96, Cl121–Y102 2.87, Cl121–Y105 2.90", "Cl: Cl122–Y97 3.08, Cl122–Y99 2.81, Cl122–Y103 2.85"], "bader_charges_e": {"Ta120": 2.89, "Cl121": -0.82, "Cl122": -0.81, "sum over the ligands": -1.63}, "gap_eV": {"r²SCAN+rVV10": 3.56, "HSE06-D3(BJ)": 4.4}, "band_edges_from_the_vacuum_eV": {"r²SCAN+rVV10": {"highest_filled": -6.31, "lowest_empty": -2.75}, "HSE06-D3(BJ)": {"highest_filled": -6.98, "lowest_empty": -2.58}}, "dipole_e_Å": -0.69}, {"state": "YCl₃", "formula": "YCl₃", "bonded_neighbours_Å": {"Y1": "Cl3 2.44, Cl4 2.44, Cl2 2.44"}, "bader_charges_e": {"Y1": 2.15, "Cl2": -0.72, "Cl3": -0.72, "Cl4": -0.72}, "homo_lumo_gap_eV": {"r²SCAN+rVV10": 4.84, "HSE06-D3(BJ)": 5.5}}]}, "run_times": ["r²SCAN+rVV10 relaxation in our DFT code, with the learned potential PET-MAD choosing the steps, 5 runs (120 to 122 atoms): 41 to 81 s each on 16 vCPUs (AMD EPYC, Intel Xeon).", "r²SCAN+rVV10 single point in our DFT code, with a search for lower electronic states, 5 runs (120 to 122 atoms): 198 to 342 s each on 16 vCPUs (AMD EPYC, Intel Xeon).", "search for low forms with the learned potential PET-MAD and D3(BJ), 4 runs (122 atoms): 1,565 to 3,117 s each on 16 vCPUs (AMD EPYC, Intel Xeon).", "search for low forms with the learned potential PET-MAD and D3(BJ) (120 atoms): 2,345 s on 32 vCPUs (AMD EPYC).", "rev-vdW-DF2 single point in our DFT code, with a search for lower electronic states, 2 runs (120 to 122 atoms): 75 to 124 s each on 16 vCPUs (AMD EPYC).", "RPBE single point in our DFT code, with a search for lower electronic states, 2 runs (120 to 122 atoms): 60 to 351 s each on 16 vCPUs (AMD EPYC, Intel Xeon).", "HSE06-D3(BJ) single point in our DFT code, with a search for lower electronic states (120 atoms): 18 s on one H200.", "ωB97M-V single point in our DFT code, with a search for lower electronic states (120 atoms): 44 s on one H200.", "search for a molecule's low forms with the learned potential OrbMol-v2, 2 runs (4 to 6 atoms): 12 to 20 s each on 8 vCPUs (AMD EPYC, Intel Xeon).", "r²SCAN+rVV10 relaxation of a molecule in our DFT code, with the learned potential OrbMol-v2 choosing the steps, 2 runs (4 to 6 atoms): 17 to 29 s each on 16 vCPUs (AMD EPYC).", "r²SCAN+rVV10 single point of a molecule in our DFT code, with a search for lower electronic states, 2 runs (4 to 6 atoms): 63 to 105 s each on 8 vCPUs (AMD EPYC, Intel Xeon).", "rev-vdW-DF2 single point of a molecule in our DFT code, with a search for lower electronic states, 2 runs (4 to 6 atoms): 49 to 66 s each on 8 vCPUs (AMD EPYC).", "RPBE single point of a molecule in our DFT code, with a search for lower electronic states, 2 runs (4 to 6 atoms): 13 to 36 s each on 8 vCPUs (AMD EPYC, Intel Xeon).", "HSE06-D3(BJ) single point of a molecule in our DFT code, with a search for lower electronic states (6 atoms): 8 s on one H200.", "ωB97M-V single point of a molecule in our DFT code, with a search for lower electronic states (6 atoms): 14 s on one H200.", "HSE06-D3(BJ) single point in our DFT code, with a search for lower electronic states (122 atoms): 1,524 s on 16 vCPUs (Intel Xeon).", "ωB97M-V single point in our DFT code, with a search for lower electronic states (122 atoms): 2,775 s on 16 vCPUs (Intel Xeon).", "HSE06-D3(BJ) single point of a molecule in our DFT code, with a search for lower electronic states (4 atoms): 29 s on 8 vCPUs (Intel Xeon).", "ωB97M-V single point of a molecule in our DFT code, with a search for lower electronic states (4 atoms): 134 s on 8 vCPUs (AMD EPYC)."]}